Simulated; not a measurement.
{"formula": "CaAu7Ga2Sn2", "space_group": "Cmmm", "property": "optical response and colour of a metal", "method": {"name": "r²SCAN", "program": "dft", "known_error": "In our tests on 21 metals, its reflectance near 633 nm missed the measured one by 4 percentage points in the median, but by 19 to 28 in copper, TiN and AuAl₂, and in an earlier test by 38 in VN."}, "notes": ["The spectrum is that of independent particles, without local fields or spin–orbit coupling. The free electrons' damping isn't calculated, but taken as 0.1 eV. The transitions between bands are smeared by 0.1 eV, and their lifetimes, which would smooth peaks and dips, are left out.", "A reflectance is a flat surface's at normal incidence, and the colour is that of its mirror reflection in daylight. They and ε are means over polarisations. The film is free-standing and has that mean ε, and the sunlight is AM1.5G. The sphere is far smaller than the wavelength, and a value for a range is a mean over photon energy.", "r²SCAN puts the filled d bands of Au too high, so any transitions from them begin too low, in a true metal by some tenths of an eV.", "The lowest plasmon is taken as the first energy at which ε₁ rises through zero with an ε₂ under 2, or under 5 if that zero is sharp. The strongest peak of energy loss can lie far higher. Over 8 eV ε₁ often grazes zero, so the plasmon can be many eV wide, and another zero could have counted. Its energy hasn't been tested against measurement."], "caution": "The crystal's structure or ground state is in some doubt; see the notes after the results.", "structure": {"cell": {"a": 6.408, "b": 7.181, "c": 10.51}, "sites": [["Ca", "2a", 0, 0, 0], ["Au", "2b", 0.5, 0, 0], ["Au", "4j", 0, 0.3096, 0.5], ["Au", "8m", 0.25, 0.25, 0.1731], ["Ga", "4l", 0, 0.5, 0.2798], ["Sn", "4k", 0, 0, 0.3434]], "relaxed_in": "r²SCAN", "starting_structure": "a calculated one from the Alexandria database"}, "values": {"unscreened_plasma_energy_of_free_electrons_eV": 5.12, "least_unscreened_plasma_energy_over_polarisations_eV": 4.77, "polarisation_of_plasmon_and_onset": "along b", "lowest_plasmon_eV": 11.63, "interband_onset_eV": null, "reflectance_percent": {"450 nm": 73, "550 nm": 73, "633 nm": 74, "650 nm": 74}, "permittivity_at_633_nm": {"ε1": -19, "ε2": 25}, "interband_ε2": {"0.5 eV": 91, "0.75 eV": 83, "1 eV": 71, "1.25 eV": 48, "1.5 eV": 37, "2 eV": 23, "3 eV": 8.9, "5 eV": 4.6}, "plasmonic_quality_−ε1/ε2_at_633_nm": 0.77, "colour_CIELAB": {"L*": 88, "a*": 0, "b*": 0, "C*": 1}, "sunlight_absorbed_by_an_opaque_piece_percent": 26, "daylight_through_a_10_nm_film_percent": 17, "width_of_hyperbolic_range_eV": 0.0, "absorption_of_a_small_sphere_in_water_um2_per_um3": {"400 to 700 nm": 12, "700 to 1350 nm": 2.9}, "mean_interband_ε2_from_800_to_2500_nm": 65}, "ground_state": {"method": "r²SCAN", "program": "dft", "energy_above_hull_meV_per_atom": 122, "magnetic_order": "none"}, "notes_on_the_results": {"notes": ["The free electrons' plasma energy is 5.12 eV (5.2 along a, 5.4 along b and 4.8 along c). The plasmon is given for light polarised along b, where the crystal conducts best. With the transitions between bands, the lowest plasmon lies at 11.63 eV, where that polarisation's ε₁ rises through zero and ε₂, with the free electrons' part, is 1.0.", "For light polarised along b, the ε₂ of the transitions between bands is already over 1 at 0.3 eV, the lowest energy that is looked at, so no onset is given. A clear window, in which it stays under 1 just above the plasmon, is looked for only where the plasmon lies under 5 eV.", "At 633 nm, by axis, ε is −11 + 28i along a, −21 + 22i along b and −25 + 24i along c. Depending on the polarisation, it reflects 67% along a, 76% along b and 78% along c, a contrast of 11 points.", "The absorption of a small sphere of it in water has no strong, clear peak between 0.5 and 5 eV, but rises to 102 μm² per μm³ by 5 eV. The sphere's plasmon needs ε₁ near −3.5 and a small ε₂.", "The remaining notes are on the crystal's structure and ground state.", "The crystal's relaxation began in space group C2/m with 12 atoms in the primitive cell, and ended within 0.03 Å of the higher symmetry of space group Cmmm.", "Started from a learned potential's guess instead, DFT relaxes the crystal into another form, with space group C2/m and 20.81 Å³ per atom, which is 18 meV per atom lower, and which the energy above the hull doesn't count."]}, "run_times": {"this_property": ["r²SCAN single point with independent-particle optics (12 atoms, 240 k-points, 176 bands, k·p interpolation between the k-points): 38 s on 16 vCPUs (AMD EPYC)."]}}